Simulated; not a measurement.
{"formula": "Sr2YUO6", "space_group": "P2_1/c", "property": "refractive index and optical absorption", "method": {"name": "r²SCAN+U by independent particles, moved to HSE06's gap, without excitons, local fields, phonons or spin–orbit coupling", "program": "dft", "known_error": "We have no test on magnets, and in our tests on 54 other crystals with direct gaps over 1.2 eV, it missed the refractive index measured below the gap by 3% on average."}, "notes": ["In a magnet one shift for all transitions is crude, and those within an ion's own shell, which colour many such crystals, are missing. With uranium, spin–orbit coupling could lower the edge by anything from almost nothing to about 1.2 eV, and no value from this spectrum is corrected for that. If p, d or f levels of uranium form a band edge, spin–orbit coupling mixes them, which can brighten a weak or forbidden transition, though not one that parity forbids. r²SCAN+U misplaces the f levels of uranium, so the transitions from or to them are unreliable.", "Spin–orbit coupling, which is left out, splits a partly filled f shell, and may change the gap and this spectrum markedly.", "The onsets share the error of HSE06's gap. We have no test on such magnets, and in our tests on four magnetic dioxides of actinides HSE06 missed the measured gap by 0.3 eV on average.", "Coordinates of k are in the reciprocal axes of the conventional cell.", "The remaining notes are on the crystal's structure and ground state.", "The ground state's moments on uranium are the spins alone, without the orbital moments that spin–orbit coupling brings. The real moments on uranium, and their order, may be quite different, or they may vanish.", "In our tests on UO₂, CeO₂ and CeF₃, the gap in r²SCAN+U was about 1 to 3 eV too narrow (against the measured gaps in Chen and Kaltsoyannis, J. Phys. Chem. C 126, 11426, 2022; Lukens et al., Chemical Science, 2023; and Itoh et al., Journal of Luminescence, 2009).", "With spin–orbit coupling a gap in r²SCAN+U is usually too narrow, so it needn't be nearer the real one than the gap without.", "r²SCAN+U can choose the wrong magnetic order, or give one to a crystal that really has none."], "caution": "The crystal's structure or ground state is in some doubt; see the notes after the results.", "structure": {"cell": {"a": 5.951, "b": 6.084, "c": 10.366, "beta": 125.07}, "sites": [["Sr", "4e", 0.2609, 0.0444, 0.7493], ["Y", "2a", 0, 0, 0], ["U", "2d", 0.5, 0, 0.5], ["O", "4e", 0.1564, 0.038, 0.2564], ["O", "4e", 0.2606, 0.6978, 0.0511], ["O", "4e", 0.3589, 0.2106, 0.0557]], "relaxed_in": "r²SCAN+U (U = 1 eV on uranium)", "starting_structure": "a calculated one from the Alexandria database"}, "values": {"refractive_index_at_long_wavelengths": 1.93, "electronic_permittivity": 3.74, "refractive_index_at_589_nm": 1.97, "refractive_index_at_589_nm_by_polarisation": {"at 46° from c": 1.96, "along b": 1.97, "at 11° from a": 1.98}, "birefringence_at_long_wavelengths": 0.016, "birefringence_at_589_nm": 0.017, "abbe_number": 39, "onset_of_direct_absorption_at_1_per_μm_eV": 5.67, "onset_above_band_gap_eV": 1.71, "onset_of_direct_absorption_at_10_per_μm_eV": 5.8, "direct_absorption_at_589_nm_per_μm": 0, "efficiency_of_an_ideal_solar_cell_0.5_μm_thick_by_direct_absorption_percent": 0.0}, "ground_state": {"method": "r²SCAN+U", "program": "dft", "energy_above_hull_meV_per_atom": 0, "magnetic_order": "ferromagnetic", "kind_of_order_is_decided_in_this_method": false}, "notes_on_the_results": {"notes": ["Every transition is moved up by 1.25 eV, which makes the least direct gap 3.96 eV, as in HSE06. That is also its band gap.", "The transition across r²SCAN+U's least direct gap, at the zone-boundary point k = (0.5, 0, −1), is forbidden or nearly so: its Kane energy 2|p|²/m is under 0.01 eV. The first transition at that point whose mean Kane energy is 1 eV or more lies 2.02 eV higher.", "Direct absorption that is under 1 per μm, but can still matter in a thick piece, begins at the least direct gap of 3.96 eV.", "The polarisations' onsets lie close together: their spread, from where one reaches 1 per μm to where all do, is 0.03 eV.", "Up to 11 eV, the mean ε₂, smoothed by 0.1 eV, has peaks of 3.6 at 6.3 eV and 6.0 at 8.8 eV.", "The remaining notes are on the crystal's structure and ground state.", "The magnetic order is undecided, since the lowest states are too close to rank with confidence.", "The gap depends on the order: in r²SCAN+U and on the same k-points, another state, with opposed spins and no net moment, has a gap that is 0.12 eV wider."]}, "run_times": {"this_property": ["HSE06 single point with band energies, 2 runs (20 atoms, 24 k-points, bands at 4 k-points, spin-polarised): 5.8 to 6.4 min each on 16 vCPUs (Intel Xeon).", "PBEsol+U single point, 2 runs (20 atoms, 8 k-points, spin-polarised): 17 to 20 s each on 4 vCPUs (Intel Xeon).", "PBEsol+U search for the lowest filling of the orbitals (20 atoms, 8 k-points, spin-polarised, light settings): 2.5 min on 4 vCPUs (Intel Xeon).", "r²SCAN+U single point with independent-particle optics, 2 runs (20 atoms, 144 k-points, spin-polarised): 2.2 min (1 k-point for the optics, 87 empty bands) and 24 min (118 empty bands, k·p interpolation between the k-points) on 16 vCPUs (Intel Xeon).", "Together these used 10 vCPU-hours."]}}